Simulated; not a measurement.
{"formula": "La2HfO5", "space_group": "Cmcm", "property": "orbital make-up of the electronic states", "method": {"name": "r²SCAN, with Löwdin's projections of the states", "program": "our DFT code", "known_error": "In our tests on 61 crystals, our DFT code and VASP agreed within 0.05 eV on a centre and 1 point on a share nine times in ten, but another choice of orbitals often changes a share by 10 to 60% of itself, and typically moves a centre by 0.1 eV, or by 0.3 for an early metal's d and 0.7 for a metal's p."}, "notes": ["Our DFT code projects the states on free atoms' orbitals, made orthogonal by Löwdin's method, and our own script averages over energy, so counts and shares are approximate.", "A shell's centre is the mean energy of the middle 80% of its filled states, over all its element's atoms, and its marks are the means around their 10% and 90% points. Its count includes its share of the bonds, so a formally empty shell has one too.", "What a shell has below the lowest energy that is counted, as in the 2s bands of N, O and F, is left out, so its count can be short.", "Energies are from the valence-band top, and states are counted down to −12 eV. A shell may have gaps between its marks, so its centre is a mean and needn't be a level. Weight in a distant band can pull a mark far out, and the centre too.", "The shares of the highest filled and the lowest empty state are means over any states that are degenerate with them. Those within 0.3 eV can differ, since a flatter band nearby can outweigh that state.", "The d shell of La is wide enough to take in part of the neighbours' states, so its weight in the filled states can be too high.", "The f shell of La is empty in the free atom, so its count is mixed in from other states, and its weight in the filled states depends much on the projection.", "r²SCAN puts the empty f levels of La too low, so their share of the lowest empty states can be too high.", "These states are calculated without spin–orbit coupling, which would split Hf 5d.", "The remaining notes are on the crystal's structure and ground state.", "The gap in r²SCAN is typically 20 to 30% too narrow, by our tests."], "caution": "Some of these results are doubtful; see the notes after them.", "structure": {"cell": {"a": 4.194, "b": 12.028, "c": 11.141}, "sites": [["La", "8f", 0, 0.1386, 0.0719], ["Hf", "4c", 0, 0.8311, 0.25], ["O", "4c", 0, 0.2839, 0.25], ["O", "8f", 0, 0.0504, 0.6204], ["O", "8f", 0, 0.2807, 0.5966]], "relaxed_in": "r²SCAN", "starting_structure": "a calculated one from the Materials Project"}, "values": {"filled_shells": {"La 5d": {"electrons_per_atom": 1.2, "centre_eV": -2.01, "lower_mark_eV": -3.1, "upper_mark_eV": -0.7}, "La 4f": {"electrons_per_atom": 0.2, "centre_eV": -1.19, "lower_mark_eV": -2.7, "upper_mark_eV": -0.2}, "Hf 5d": {"electrons_per_atom": 1.7, "centre_eV": -2.35, "lower_mark_eV": -3.0, "upper_mark_eV": -1.2}, "O 2p": {"electrons_per_atom": 4.8, "centre_eV": -1.49, "lower_mark_eV": -2.9, "upper_mark_eV": -0.3}}, "shares_within_0.3_eV_of_the_valence_band_top_percent": {"O 2p": 90, "La 4f": 2, "La 5d": 2, "the rest": 5}, "shares_within_0.3_eV_of_the_conduction_band_bottom_percent": {"La 4f": 14, "La 5d": 13, "O 2p": 4, "Hf 5d": 3, "the rest": 66}, "shares_of_the_highest_filled_state_percent": {"O 2p": 92, "La 4f": 3, "La 5d": 1, "the rest": 5}, "shares_of_the_lowest_empty_state_percent": {"La 4f": 12, "La 5d": 11, "Hf 5d": 3, "O 2p": 2, "the rest": 72}}, "ground_state": {"method": "r²SCAN", "program": "our DFT code", "energy_above_hull_meV_per_atom": 107, "magnetic_order": "none"}, "notes_on_the_results": {"notes": ["The rest of the states lies in shells that aren't named, such as most elements' outer s, or in no orbital, as between the atoms. At the conduction-band bottom it is so large that the named shells are a poor description. Most metals' empty p shells aren't projected on, so their neighbours' counts and shares take in part of that weight.", "The remaining notes are on the crystal's structure and ground state.", "Another structure of this formula, one from the Materials Project in space group Pnma, lies 80 meV per atom below the crystal."]}, "run_times": {"this_property": ["Our DFT code, r²SCAN single point with density of states (16 atoms, 147 k-points, 980-point k-mesh for the density of states): 34 s on 16 vCPUs (AMD EPYC)."]}}